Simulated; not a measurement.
{"formula": "CsNaPdBi2", "space_group": "Cmcm", "property": "spin–orbit splittings at the band edges", "method": {"name": "r²SCAN with spin–orbit coupling", "program": "dft", "known_error": "In our tests on 11 semiconductors with no atom heavier than tellurium, r²SCAN's split-off energies were typically 5% under the measured ones (in Carrier and Wei, arXiv:cond-mat/0403409), while its gaps are usually too narrow, and its spin splittings have had only one test against measurement (Sakano et al., arXiv:1205.3005)."}, "notes": ["The bands, and so the gap, were made self-consistent with spin–orbit coupling, with no atom moved.", "The crystal has an inversion, which with time reversal keeps every level twofold, so no band's spins are split.", "Coordinates of k are in the reciprocal axes of the conventional cell.", "The remaining notes are on the crystal's structure and ground state.", "Without spin–orbit coupling, the gap in r²SCAN+rVV10 of a compound of Pb, Bi or Po can be far wider than the real one, as it is in PbTe and Bi₂Te₃."], "structure": {"cell": {"a": 7.521, "b": 13.812, "c": 6.354}, "sites": [["Cs", "4c", 0, 0.3936, 0.25], ["Na", "4c", 0, 0.819, 0.25], ["Pd", "4a", 0, 0, 0], ["Bi", "8g", 0.1965, 0.1221, 0.25]], "relaxed_in": "r²SCAN+rVV10", "starting_structure": "a calculated one, made by putting other elements into a structure from the Materials Project or the Crystallography Open Database and relaxing it with the learned potential PET-OMat"}, "values": {"r²SCAN_gap_without_the_coupling_eV": 0.52, "r²SCAN_gap_with_the_coupling_eV": 0.44, "valence_top_at": "Γ", "conduction_bottom_at": "near k = (0.44, 0.02, 0)", "valence_spin_splitting_meV": 0, "valence_spin_splitting_coefficient_α_eV_Å": 0, "conduction_spin_splitting_meV": 0, "conduction_spin_splitting_coefficient_α_eV_Å": 0}, "ground_state": {"method": "r²SCAN+rVV10", "program": "dft", "energy_above_hull_meV_per_atom": 15, "magnetic_order": "none"}, "notes_on_the_results": {"notes": ["Without the coupling, neither edge is a threefold level that lies clear of the other bands, so no split-off energy is given."]}, "run_times": {"this_property": ["r²SCAN single point, 2 runs (10 atoms): 12 s (36 k-points) and 19 s (120 k-points) on 4 vCPUs (Intel Xeon).", "r²SCAN single point with band energies, 4 runs (10 atoms, 80 k-points): from 18 s (bands at 16 k-points) to 39 s (bands at 86 k-points) on 4 vCPUs (Intel Xeon 6975P-C), summing to 1.9 min.", "r²SCAN+SOC single point with band energies (10 atoms, 48 k-points, with a search for the band edges over many further k-points): 9 s on 16 vCPUs (AMD EPYC).", "Together these used 12 vCPU-minutes."]}}